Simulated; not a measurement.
{"formula": "MgCd3Te4", "space_group": "Amm2", "property": "point defect", "of": {"defect": "Te vacancy", "site": ["Te", "2b", 0.5, 0, 0.6239]}, "method": {"name": "HSE06 supercell at one k-point, with the atoms held where r²SCAN+rVV10 left them after a search in PBEsol, and corrected for its size", "program": "VASP 6.6.1, with our DFT code for the band gap and the permittivities, and pydefect 0.10.1 for the correction", "known_error": "Seven anion vacancies' levels were 0.5 eV from measured ones on average."}, "notes": ["The remaining notes are on the crystal's structure and ground state.", "The gap in r²SCAN+rVV10 is typically 20 to 30% too narrow, by our tests.", "With spin–orbit coupling a gap in r²SCAN+rVV10 is usually too narrow, so it needn't be nearer the real one than the gap without."], "caution": "Some of these results are doubtful; see the notes after them.", "values": {"host_band_gap_eV": 1.92, "stable_charges": [2, 0], "further_charges_may_be_stable": true, "transition_levels": [{"charges": "+2/0", "above_valence_band_eV": 1.11, "below_conduction_band_eV": 0.8}]}, "structure": {"cell": {"a": 4.596, "b": 9.184, "c": 12.992}, "sites": [["Mg", "2a", 0, 0, 0], ["Cd", "2a", 0, 0, 0.498], ["Cd", "4e", 0.5, 0.2488, 0.249], ["Te", "2b", 0.5, 0, 0.1212], ["Te", "2b", 0.5, 0, 0.6239], ["Te", "4d", 0, 0.247, 0.8752]], "relaxed_in": "r²SCAN+rVV10", "starting_structure": "a calculated one, made by putting other elements into a structure from the Materials Project or the Crystallography Open Database and relaxing it with the learned potential PET-OMat"}, "ground_state": {"method": "r²SCAN+rVV10", "program": "our DFT code", "energy_above_hull_meV_per_atom": 2, "magnetic_order": "none"}, "notes_on_the_results": {"notes": ["Charges from +2 to 0 were calculated, in a supercell of 48 atoms whose images lie 12.2 Å apart. There, at one mean-value k-point, away from Γ, VASP relaxed nine defect structures with PBEsol, and then, with r²SCAN+rVV10, the best at each charge that the defect held. A relaxation stops, often at its first step in the second functional, once it is predicted to gain under 4 meV more in the first or 8 meV in the second, and that gain is counted. One that runs out of steps may have up to 50 meV left. The size correction (after Kumagai and Oba) uses a static permittivity of 9.5. Of three sites it is on the one that is lowest at a charge of +2, by 0.16 and 0.34 eV in PBEsol. Its other charges were started only there, and on another site its levels may differ.", "VASP then ran HSE06 on four of the defect's structures and on the perfect cell, with the atoms held. Those are the states that were stable in r²SCAN or might become so, and the hybrid hasn't tested any other charge. The valence-band top is the perfect cell's highest level, moved by r²SCAN's step from its k-point to the true top, and the gap of 1.9 eV is HSE06's by our DFT code. These values leave out spin–orbit coupling, which narrows the ground state's gap by 0.25 eV.", "As the Fermi level rises through the gap, the defect's charge seems to go from +2 to 0. (+2/0) lies 1.11 eV above the valence-band top and 0.80 eV below the conduction-band bottom. It takes more than one electron at once (negative U), and there the charge +1 lies 0.50 eV higher. No negative state was found to be stable in the gap.", "Counting from the valence-band top, the study from r²SCAN+rVV10's energies, in the same gap, has (+2/0) at 0.92 eV.", "At a charge of +2, its 4 nearest Cd (at first 2.82 Å away) move about 0.7 Å outwards. At a charge of 0, its 4 nearest Cd (at first 2.82 Å away) move by up to 0.6 Å outwards and 0.8 Å inwards.", "No run was made at a negative charge, since the search stops where PBEsol shows no level of the defect's own for more electrons, so such a state isn't ruled out.", "The study in r²SCAN has these doubts, which the hybrid hasn't tested. A separate search, for the crystal's doping limits, found this defect lower, with a formation energy at the valence-band top of 5.27 eV at a charge of −2, though perhaps on another site. So a stable charge or a level may be missing or wrong here."]}, "run_times": {"this_property": ["Our DFT code, r²SCAN single point, 2 runs (8 atoms): 6 s (32 k-points) and 13 s (128 k-points) on 4 vCPUs (AMD EPYC).", "Our DFT code, r²SCAN single point with band energies, 3 runs (8 atoms): from 6 s (32 k-points, bands at 10 k-points) to 23 s (32 k-points, bands at 63 k-points) on 4 vCPUs, summing to 42 s.", "Our DFT code, HSE06 single point with band energies (8 atoms, 45 k-points, bands at 1 k-point): 48 s on 16 vCPUs (AMD EPYC).", "Our DFT code, r²SCAN DFPT Γ-point phonons, permittivity and Born charges with their ground state (8 atoms, 54 k-points, 250-point k-mesh for the density and further k-points of its own for the field's response): 3.9 min on 4 vCPUs (AMD EPYC 9R45).", "pydefect, finite-size charge corrections, 15 runs: 2 to 4 s each on 4 vCPUs, summing to 43 s.", "Its runs, timed or not, include those on the perfect crystal, and the semilocal search for the defect's structures."]}}